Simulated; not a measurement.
{"formula": "Ba2RhTaO6", "space_group": "P6_3/mmc", "property": "large polarons", "method": {"name": "r²SCAN, by Fröhlich's model and Feynman's solution of it, from the band masses, the Born charges and the vibrations at Γ", "program": "dft", "known_error": "In our tests on six simple semiconductors and halides, the electrons' coupling lay within 20% of the value that follows from measurements in five (listed by Devreese, arXiv:cond-mat/0004497) and was half of it in CuCl (whose measured phonon we took from memory), and holes, edges of d or f bands and compounds of Pb, Bi or Po weren't tested."}, "notes": ["Spin–orbit coupling is left out. Where an edge is made of the levels of Ta, other than s levels, it can change that carrier's mass severalfold, and the other values change with the mass.", "Masses are in electron masses, at the polar phonons' energy from each band edge, and α is the Fröhlich coupling. The model leaves out short-range forces, which can trap a carrier whatever its α.", "The remaining notes are on the crystal's structure and ground state.", "In our tests on compounds of Rh, Ir, Pd, Pt or Au with oxygen or a halogen, the gap in r²SCAN was typically 30 to 50% narrower than HSE06's, which may itself be too wide."], "caution": "Some of these results are doubtful; see the notes after them.", "structure": {"cell": {"a": 5.759, "c": 19.156}, "sites": [["Ba", "2a", 0, 0, 0], ["Ba", "2c", "1/3", "2/3", 0.25], ["Ba", "4f", "1/3", "2/3", 0.6399], ["Rh", "4e", 0, 0, 0.1795], ["Ta", "4f", "1/3", "2/3", 0.0627], ["O", "6g", 0.5, 0, 0], ["O", "6h", 0.8487, 0.6974, 0.25], ["O", "12k", 0.1716, 0.3432, 0.1186]], "relaxed_in": "r²SCAN", "starting_structure": "a guess, made by putting other elements into another crystal's structure, and relaxing or resizing it with learned potentials"}, "values": {"electron_frohlich_coupling": null, "electron_polaron_binding_meV": null, "electron_polaron_mass_m_e": null, "hole_frohlich_coupling": 5.51, "hole_polaron_binding_meV": null, "hole_polaron_mass_m_e": null, "mean_longitudinal_polar_phonon_meV": 56}, "ground_state": {"method": "r²SCAN", "program": "dft", "energy_above_hull_meV_per_atom": 0, "magnetic_order": "none"}, "notes_on_the_results": {"notes": ["ε∞ is 5.49 and ε₀ is 24.7, and 1/ε∞ − 1/ε₀, as a mean over directions, is 0.142. The longitudinal polar modes that screen most lie between 18 and 92 meV. One mean stands for them only roughly.", "Electrons, at M: the conductivity mass is 1.9, and α uses ⟨√m⟩² = 2.5. Summed over the polar modes, α is 3.61, and with a mean phonon of 57 meV the length √(ħ/2mω) is 5.2 Å. The polaron is bound by 215 meV, and its mass is 5.4. With the band's anisotropy, the coupling is taken to add to the polaron's mass as α = 4.36 would in a round band. By direction and band, the masses run from about 1.3 to 9.5 or more, so one mass stands for them only roughly. So heavy a carrier, with so short a length, may really be a small polaron, which this model doesn't describe. None of these numbers for the electrons counts as a value, since in r²SCAN another valley at Γ, or a flat stretch of the band, lies within 0.05 eV of their edge, and the model leaves that out.", "Holes, at M: the conductivity mass is 3.4, and α uses ⟨√m⟩² = 5.8, over 2 bands. Summed over the polar modes, α is 5.51, and with a mean phonon of 56 meV the length √(ħ/2mω) is 3.5 Å. The polaron is bound by 337 meV, and its mass is 33. With the band's anisotropy, the coupling is taken to add to the polaron's mass as α = 6.49 would in a round band. The bands' mixing, which is left out, would make the polaron heavier. By direction and band, the masses run from about 1.6 to 190 or more, so one mass stands for them only roughly. The polaron's binding and mass count as no value, since so strongly coupled a carrier may well trap itself and hop, which a large polaron's model doesn't describe."]}, "run_times": {"this_property": ["r²SCAN DFPT Γ-point phonons, permittivity and Born charges with their ground state (40 atoms, 50 k-points, further k-points of its own for the field's response): 5.4 min on 16 vCPUs (Intel Xeon).", "r²SCAN single point with band energies (40 atoms, 32 k-points, bands at 49 k-points): 57 s on 16 vCPUs (Intel Xeon).", "r²SCAN single point with band energies, 3 runs (40 atoms, 32 k-points, bands at 3 k-points): 41 to 47 s each on 4 vCPUs (Intel Xeon), summing to 2.2 min.", "Together these used 1.9 vCPU-hours."]}}